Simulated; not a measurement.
{"formula": "Mg2PdGa3", "space_group": "Pmm2", "property": "Bader charges", "method": {"name": "r²SCAN, with Bader's analysis of the density", "program": "our DFT code", "known_error": "In our tests on over 100 crystals, our DFT code's and VASP's mean charges of an element differed by 0.01 e in the median, and by about 0.3 e at most, in perchlorates, where our DFT code's match a calculation with all the electrons."}, "notes": ["Sites are numbered by element in the order of the structure's list, and are given only where an element's atoms differ by 0.05 e or more.", "A Bader charge is not an oxidation state: in a salt it's usually smaller, and in an alloy it also counts how the atoms share the space.", "Our own script averages the atoms' charges, and gives any maximum of the density on a bond between two like atoms of a non-metal or metalloid to those atoms.", "Electrons between the atoms, as in an electride, count as an atom's unless the density has a maximum there."], "values": {"mean_charges_e": {"Mg": 1.6, "Pd": -1.4, "Ga": -0.6}, "charges_of_unlike_sites_e": {"Ga1": -0.53, "Ga2": -0.59, "Ga3": -0.67}, "mean_basin_volumes_Å3": {"Mg": 6.3, "Pd": 25.2, "Ga": 22.3}}, "structure": {"cell": {"a": 3.182, "b": 4.341, "c": 7.568}, "sites": [["Mg", "1a", 0, 0, 0], ["Mg", "1b", 0, 0.5, 0.4568], ["Pd", "1c", 0.5, 0, 0.3112], ["Ga", "1c", 0.5, 0, 0.6421], ["Ga", "1d", 0.5, 0.5, 0.1429], ["Ga", "1d", 0.5, 0.5, 0.8113]], "relaxed_in": "r²SCAN", "starting_structure": "a calculated one from the Alexandria database"}, "ground_state": {"method": "r²SCAN", "program": "our DFT code", "energy_above_hull_meV_per_atom": 50, "magnetic_order": "none"}, "notes_on_the_results": {"notes": ["The remaining notes are on the crystal's structure and ground state.", "The crystal lies 50 meV per atom above another structure of this formula, one from Alexandria in space group P6_3/mmc."]}, "run_times": {"this_property": ["Our DFT code, r²SCAN single point with Bader charges (6 atoms, 840 k-points): 33 s on 4 vCPUs (Intel Xeon)."]}}